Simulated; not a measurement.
{"series": "Knocking F, kicked with any ligands of its own, off anatase TiO₂, along the normal", "what_changes": "the face and its ending, and with them the slab", "about": "These values are gathered from the members' own records, and the series may have further members that aren't given here. A pair of members is compared in the methods that have both. The methods disagree on it if two put it in opposite orders, each by more than any stated margin, and it's otherwise too close to tell if one is within that margin. Signs are counted likewise. A percentage is null where the mean size is within the margin. Agreement between methods doesn't show that they're right.", "quantities": [{"quantity": "the least kick that takes it off, in eV", "methods_and_checks": ["Molecular dynamics in r²SCAN in VASP, on few k-points, with each threshold found to within 3%. Where surfaces are compared, each has one site, chosen for its few bonds to the host, and beside a foreign atom if any is. It needn't be the easiest site. A group's atoms all get the same velocity, and the threshold for a recoil of just one of them could be quite different. A sample was searched again in other functionals. Three thresholds in r²SCAN were checked against electron-beam damage. A threshold's largest part is the energy to free an atom, which was checked by 24 elements' cohesive energies, without zero-point or spin–orbit terms. In r²SCAN those are a mean of 0.36 eV (6%) off, and the differences between elements 0.51 eV (25%), of which 94% have the right sign. The three thresholds meet the marks that were set beforehand, and those differences miss theirs, of 20%. Neither check has a surface of this sort, so it's unchecked."], "members": [{"member": "fluorinated anatase TiO₂(001), with 4.7 terminal F per nm²: F from atom 108, with 1 bond to Ti", "r²SCAN": 6.98}, {"member": "fluorinated anatase TiO₂(101), with 5.2 terminal F and 5.2 bridging F per nm²: F from atom 150, with 1 bond to Ti", "r²SCAN": 6.14}]}, {"quantity": "the frozen removal energy, in eV", "methods_and_checks": ["In VASP, on few k-points. The energy to take the kicked atoms far away with every atom frozen, theirs and the slab's, as single points on the r²SCAN structure. The slab and the free atoms are each neutral, and each the lowest that a few starting spins led to. The other methods start from r²SCAN's electronic states, and only rVV10 has long-range dispersion. Nothing relaxes, so it's more than a desorption energy. It can't be measured."], "members": [{"member": "fluorinated anatase TiO₂(001), with 4.7 terminal F per nm²: F from atom 108, with 1 bond to Ti", "r²SCAN": 5.79, "r²SCAN+rVV10": 5.86, "PBEsol": 6.11, "RPBE": 5.51, "HSE06": 5.35}, {"member": "fluorinated anatase TiO₂(101), with 5.2 terminal F and 5.2 bridging F per nm²: F from atom 150, with 1 bond to Ti", "r²SCAN": 5.56, "r²SCAN+rVV10": 5.63, "PBEsol": 5.87, "RPBE": 5.27, "HSE06": 5.0}], "agreement": {"margin": 0.1, "all methods": {"on_each_member's_sign": {"agree": 2, "disagree": 0}, "on_each_pair's_order": {"agree": 1, "disagree": 0}}, "r²SCAN+rVV10 against r²SCAN": {"on_each_member's_sign": {"agree": 2, "disagree": 0}, "on_each_pair's_order": {"agree": 1, "disagree": 0}, "mean_difference": 0.07, "mean_absolute_difference_as_percent_of_the_mean_size": 1.2, "mean_absolute_difference_in_changes_between_members_as_percent_of_their_mean_size": 0.0}, "PBEsol against r²SCAN": {"on_each_member's_sign": {"agree": 2, "disagree": 0}, "on_each_pair's_order": {"agree": 1, "disagree": 0}, "mean_difference": 0.315, "mean_absolute_difference_as_percent_of_the_mean_size": 5.6, "mean_absolute_difference_in_changes_between_members_as_percent_of_their_mean_size": 4.3}, "RPBE against r²SCAN": {"on_each_member's_sign": {"agree": 2, "disagree": 0}, "on_each_pair's_order": {"agree": 1, "disagree": 0}, "mean_difference": -0.285, "mean_absolute_difference_as_percent_of_the_mean_size": 5.0, "mean_absolute_difference_in_changes_between_members_as_percent_of_their_mean_size": 4.3}, "HSE06 against r²SCAN": {"on_each_member's_sign": {"agree": 2, "disagree": 0}, "on_each_pair's_order": {"agree": 1, "disagree": 0}, "mean_difference": -0.5, "mean_absolute_difference_as_percent_of_the_mean_size": 8.8, "mean_absolute_difference_in_changes_between_members_as_percent_of_their_mean_size": 52.2}}}]}